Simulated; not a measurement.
{"formula": "RuOClF", "space_group": "Imm2", "property": "a calculation that gave no result", "of": {"calculation": "a fit to the energies of spin orders", "settings": {"transition": "Néel"}}, "method": {"name": "a fit to the energies of spin orders, for the crystal as relaxed in r²SCAN+rVV10", "program": "The DFT code for the ground state"}, "notes": ["The remaining notes are on the crystal's structure and ground state.", "Without a U, the gap in r²SCAN+rVV10 of a compound with moments on an open d shell can be several times too narrow.", "r²SCAN+rVV10 can choose the wrong magnetic order, or give one to a crystal that really has none."], "caution": "The crystal's structure or ground state is in some doubt; see the notes after the results.", "structure": {"cell": {"a": 3.34, "b": 3.649, "c": 9.752}, "sites": [["Ru", "2a", 0, 0, 0], ["O", "2b", 0, 0.5, 0.0063], ["Cl", "2b", 0, 0.5, 0.3372], ["F", "2b", 0, 0.5, 0.6317]], "relaxed_in": "r²SCAN+rVV10", "starting_structure": "a calculated one from the Open Quantum Materials Database"}, "ground_state": {"method": "r²SCAN+rVV10", "program": "dft", "energy_above_hull_meV_per_atom": 42, "magnetic_order": "antiferromagnetic"}, "notes_on_the_results": {"notes": ["The calculation in r²SCAN+rVV10 gave no ordering temperature. The couplings were to be fitted to the energies of collinear orders. 20 runs were made, in cells of up to 16 atoms, of which 18 are left out, for moments that changed their sizes or directions. The k-meshes have 162 to 180 points. That leaves too few to fix the couplings, so there are no values. Spins that turn over or change size with their order don't follow a Heisenberg model.", "The remaining notes are on the crystal's structure and ground state.", "The ground state leaves out spin–orbit coupling, which is strong on Ru, and can change or remove the moments, and with them the order and any gap."]}, "run_times": {"this_calculation": ["r²SCAN+rVV10 single point, 14 runs (8 atoms, spin-polarised): from 27 s (180 k-points) to 46 s (162 k-points) on 4 vCPUs (Intel Xeon), summing to 8.5 min.", "r²SCAN+rVV10 single point, 24 runs (16 atoms, spin-polarised): from 13 s (81 k-points) to 29 s (108 k-points) on 16 vCPUs, summing to 8.2 min.", "Together these used 2.8 vCPU-hours."]}}